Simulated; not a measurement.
{"formula": "Bi2MgZrO6", "space_group": "R3", "property": "Bader charges", "method": {"name": "r²SCAN, with Bader's analysis of the density", "program": "our DFT code", "known_error": "In our tests on over 100 crystals, our DFT code's and VASP's mean charges of an element differed by 0.01 e in the median, and by about 0.3 e at most, in perchlorates, where our DFT code's match a calculation with all the electrons."}, "notes": ["A Bader charge is not an oxidation state: in a salt it's usually smaller, and in an alloy it also counts how the atoms share the space.", "Our own script averages the atoms' charges, and gives any maximum of the density on a bond between two like atoms of a non-metal or metalloid to those atoms.", "The values leave out spin–orbit coupling.", "The remaining notes are on the crystal's structure and ground state.", "With spin–orbit coupling a gap in r²SCAN is usually too narrow, so it needn't be nearer the real one than the gap without."], "values": {"mean_charges_e": {"Bi": 1.91, "Mg": 1.76, "Zr": 2.62, "O": -1.37}, "mean_basin_volumes_Å3": {"Bi": 18.8, "Mg": 4.8, "Zr": 10.2, "O": 14.1}}, "structure": {"cell": {"a": 5.743, "c": 14.382}, "sites": [["Bi", "3a", 0, 0, 0], ["Bi", "3a", 0, 0, 0.4965], ["Mg", "3a", 0, 0, 0.7131], ["Zr", "3a", 0, 0, 0.2148], ["O", "9b", 0.097, 0.3609, 0.7764], ["O", "9b", 0.1042, 0.7475, 0.277]], "relaxed_in": "r²SCAN", "starting_structure": "a calculated one from the Alexandria database"}, "ground_state": {"method": "r²SCAN", "program": "our DFT code", "energy_above_hull_meV_per_atom": 48, "magnetic_order": "none"}, "repeats": [{"of": "Bader's analysis", "report": ["The program critic2 divided VASP's r²SCAN density of our DFT code's structure among the atoms by Bader's method.", "Bader charges, in e, as each element's mean: Bi +1.91, Mg +1.70, Zr +2.61 and O −1.35."]}], "notes_on_the_results": {"notes": ["The remaining notes are on the crystal's structure and ground state.", "Without spin–orbit coupling, a wide gap in r²SCAN of an oxide of Bi is typically within about 10% of the measured edge of absorption."]}, "run_times": {"this_property": ["Our DFT code, r²SCAN single point with Bader charges (10 atoms, 7×7×7 k-mesh): 19 s on 4 vCPUs (AMD EPYC)."]}}